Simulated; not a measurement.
{"formula": "TiTa2Ru3", "space_group": "P4/mmm", "property": "relaxed structure and formation energy", "method": {"name": "r²SCAN", "program": "dft", "known_error": "On alloys and other crystals with few anions or none in our tests, it missed measured formation enthalpies by 0.05 eV per atom and volumes by 1.5% on average. Its competing phases and elements may have used any of our builds. Put on one zero, their energies agreed within 0.13 meV per atom in nine of ten, but about one magnetic run in fifty ended in another state."}, "notes": ["A learned potential took the relaxation's first steps, and DFT finished it. No distortion of lower symmetry was looked for, except any that an order of spins or orbitals brings, so the crystal may be unstable against one.", "The values with spin–orbit coupling rest on a further run, with no atom moved and the spins started along c. All the others leave it out.", "The hull is built from a list of measured and predicted phases of these elements, in the same method. Most of those were relaxed by a learned potential and then loosely by DFT, which in a few left the potential's cell as it was.", "In our tests the cohesive energies of 22 transition metals missed by 0.4 eV per atom on average, and a compound carries its elements' errors in proportion.", "The states at the Fermi level are averaged over about 0.1 eV.", "A label such as Ru1 counts that element's sites, in the structure's order.", "The formation energy is relative to ω-Ti (lower in r²SCAN than its usual form), bcc Ta and hcp Ru.", "Our list of phases has no other structure of this formula, so none was compared."], "caution": "Some of these results are doubtful; see the notes after them.", "values": {"formation_energy_eV_per_atom": -0.515, "energy_above_hull_meV_per_atom": 53, "cohesive_energy_eV_per_atom": 7.1, "band_gap_eV": 0.0, "states_at_fermi_level_per_eV_per_atom": 0.81, "unenhanced_sommerfeld_coefficient_mJ_per_K2_per_mol_of_atoms": 1.91, "density_g_per_cm3": 12.94, "volume_Å3_per_atom": 15.25, "magnetic_order": "antiferromagnetic", "kind_of_order_is_decided_in_this_method": false, "net_moment_μB_per_formula_unit": 0.0, "formation_energy_with_spin_orbit_eV_per_atom": -0.521, "band_gap_with_spin_orbit_eV": 0.0, "states_at_fermi_level_with_spin_orbit_per_eV_per_atom": 0.81, "dimensions_of_bonding": 3, "is_polar": false, "nearest_neighbours_Å": {"Ti–Ru": 2.66, "Ta–Ru": 2.73}, "neighbours": {"Ti": "8 Ru at 2.66 Å, 4 Ti at 3.07 Å and 2 Ta at 3.19 Å", "Ta": "8 Ru (4 at 2.73 and 4 at 2.74 Å), 5 Ta (4 at 3.07 and 1 at 3.35 Å) and 1 Ti at 3.19 Å", "Ru1": "8 Ta at 2.74 Å and 4 Ru at 3.07 Å", "Ru2": "4 Ti at 2.66 Å, 4 Ta at 2.73 Å and 5 Ru at 3.07 Å"}, "lowest_mixture_of_other_formulas": [{"formula": "TaRu", "space_group": "P2/m", "share_of_atoms": 0.6, "formation_energy_eV_per_atom": -0.429, "structure_is_from": "our own calculations"}, {"formula": "Ti5TaRu6", "space_group": "Immm", "share_of_atoms": 0.4, "formation_energy_eV_per_atom": -0.778, "structure_is_from": "Alexandria"}], "energy_above_that_mixture_meV_per_atom": 53}, "structure": {"cell": {"a": 3.068, "c": 9.721}, "sites": [["Ti", "1a", 0, 0, 0], ["Ta", "2g", 0, 0, 0.3277], ["Ru", "1d", 0.5, 0.5, 0.5], ["Ru", "2h", 0.5, 0.5, 0.1576]], "relaxed_in": "r²SCAN", "before_relaxation": {"source": "a calculated one from the Alexandria database", "space_group": "P4/mmm", "cell": {"a": 3.074, "c": 9.867}, "sites": [["Ti", "1a", 0, 0, 0], ["Ta", "2g", 0, 0, 0.327], ["Ru", "1d", 0.5, 0.5, 0.5], ["Ru", "2h", 0.5, 0.5, 0.1571]]}}, "notes_on_the_results": {"notes": ["The magnetic order is undecided, since the lowest states are too close to rank with confidence. DFT often gives a metal weak moments that the real one lacks, so this one's may not be real."]}, "run_times": {"relaxation_and_ground_state": ["The learned potential PET-MAD, first guess at the structure, which DFT may not use (6 atoms): 12 s on 4 vCPUs (AMD EPYC).", "r²SCAN single point, 25 runs: from 8 s (6 atoms, 384 k-points, light settings) to 51 s (12 atoms, 200 k-points, spin-polarised, light settings) on 4 vCPUs (AMD EPYC), summing to 7.8 min.", "r²SCAN single point (12 atoms, 512 k-points, spin-polarised): 19 s on 16 vCPUs (AMD EPYC).", "r²SCAN relaxation, 2 runs (6 atoms, 392 k-points, spin-polarised, 8 steps): 15 to 16 s each on 16 vCPUs (AMD EPYC).", "r²SCAN single point with band energies (12 atoms, 512 k-points, bands at 147 k-points, spin-polarised): 36 s on 16 vCPUs (AMD EPYC).", "r²SCAN single point with density of states (12 atoms, 98 k-points, 784-point k-mesh for the density of states, spin-polarised): 21 s on 16 vCPUs (AMD EPYC).", "r²SCAN+SOC single point with density of states (12 atoms, 98 k-points, 784-point k-mesh for the density of states): 45 s on 16 vCPUs (AMD EPYC).", "Together these used 73 vCPU-minutes."]}}